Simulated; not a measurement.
{"formula": "BaLaFe2O6", "space_group": "Fm-3m", "property": "relaxed structure and formation energy", "method": {"name": "r²SCAN+U (U = 2.5 eV on Fe)", "program": "dft", "known_error": "On oxides and halides with a U in our tests, it missed measured formation enthalpies by 0.03 eV per atom and volumes by 1% on average. Its competing phases and elements may have used any of our builds. Put on one zero, their energies agreed within 0.13 meV per atom in nine of ten, but about one magnetic run in fifty ended in another state."}, "notes": ["A learned potential took the relaxation's first steps, and DFT finished it. No distortion of lower symmetry was looked for, except any that an order of spins or orbitals brings, so the crystal may be unstable against one.", "The hull is built from a list of measured and predicted phases of these elements, in the same method. Most of those were relaxed by a learned potential and then loosely by DFT, which in a few left the potential's cell as it was.", "The energies of the metals with a U, and of O₂, F₂ and Cl₂, each have a shift that is fitted to measured formation enthalpies.", "The states at the Fermi level are averaged over about 0.1 eV.", "The formation energy is relative to bcc Ba, double hcp La, Fe's fitted energy and O₂'s fitted energy.", "The relaxed crystal is itself among the listed phases, one from the Materials Project.", "r²SCAN+U can choose the wrong magnetic order, or give one to a crystal that really has none."], "caution": "Some of these results are doubtful; see the notes after them.", "structure": {"cell": {"a": 7.871}, "sites": [["Ba", "4a", 0, 0, 0], ["La", "4b", 0.5, 0.5, 0.5], ["Fe", "8c", 0.25, 0.25, 0.25], ["O", "24d", 0, 0.25, 0.25]], "relaxed_in": "r²SCAN+U (U = 2.5 eV on Fe)", "before_relaxation": {"source": "a calculated one from the Materials Project", "space_group": "Fm-3m", "cell": {"a": 7.955}, "sites": [["Ba", "4a", 0, 0, 0], ["La", "4b", 0.5, 0.5, 0.5], ["Fe", "8c", 0.25, 0.25, 0.25], ["O", "24d", 0, 0.25, 0.25]]}}, "values": {"formation_energy_eV_per_atom": -2.48, "energy_above_hull_meV_per_atom": 48, "band_gap_eV": 0.0, "states_at_fermi_level_per_eV_per_atom": 0.12, "unenhanced_sommerfeld_coefficient_mJ_per_K2_per_mol_of_atoms": 0.29, "density_g_per_cm3": 6.59, "volume_Å3_per_atom": 12.19, "magnetic_order": "antiferromagnetic", "kind_of_order_is_decided_in_this_method": false, "net_moment_μB_per_formula_unit": 0.0, "dimensions_of_bonding": 3, "is_polar": false, "nearest_neighbours_Å": {"Fe–O": 1.97, "Ba–O": 2.78, "La–O": 2.78}, "neighbours": {"Ba": "12 O at 2.78 Å [BaO₁₂ cuboctahedron]", "La": "12 O at 2.78 Å [LaO₁₂ cuboctahedron]", "Fe": "6 O at 1.97 Å [FeO₆ octahedron]", "O": "2 Fe at 1.97 Å (180° apart), 2 Ba at 2.78 Å and 2 La at 2.78 Å"}, "shortest_distances_of_other_pairs_Å": {"Ba–Fe": 3.41, "La–Fe": 3.41, "Ba–La": 3.94, "Fe–Fe": 3.94}, "lowest_mixture_of_other_formulas": [{"formula": "BaFeO3", "space_group": "R3m", "share_of_atoms": 0.5, "formation_energy_eV_per_atom": -2.208}, {"formula": "LaFeO3", "space_group": "Pnma", "share_of_atoms": 0.5, "formation_energy_eV_per_atom": -2.848, "structure_is_from": "the Materials Project"}], "energy_above_that_mixture_meV_per_atom": 48}, "notes_on_the_results": {"notes": ["Through its 12 O, Ba shares faces with 6 La and 8 Fe, and corners with 12 Ba. Through its 12 O, La shares faces with 6 Ba and 8 Fe, and corners with 12 La. Through its 6 O, Fe shares faces with 4 Ba and 4 La, and corners with 6 Fe (Fe–O–Fe 180°).", "Another structure of this formula, one built by analogy with a form of BaLaMn₂O₆, in space group P4/mmm, lies 44 meV per atom below the crystal. That structure has a formation energy of −2.523 eV per atom and 12.2 Å³ per atom, and is listed with 10 atoms in its primitive cell. On its own mesh of k-points, that structure's gap is zero in r²SCAN+U (a full calculation may find another magnetic order, and a gap that differs by about 1 eV).", "The magnetic order is undecided, since the lowest states are too close to rank with confidence.", "Occupations of the d shells' natural orbitals, out of 1 for each spin, with U = 2.5 eV on Fe: Fe, majority 1.00 × 3, 0.94, 0.93 and minority 0.28, 0.26, 0.13 × 3.", "The electrons with a U may settle in several states, and this is the lowest that a search found in this cell.", "It has no gap, as the valence and conduction bands overlap, by at least 0.57 eV.", "The crystal comes out as a metal with its U, which suits insulators: a U favours moments, and an order of charges or orbitals that would open a gap can be missed."]}, "run_times": {"relaxation_and_ground_state": ["r²SCAN+U single point, 15 runs: from 7 s (10 atoms, 6×6×6 k-mesh, light settings) to 40 s (40 atoms, 16 k-points, spin-polarised, light settings) on 4 vCPUs (Intel Xeon), summing to 4.8 min.", "r²SCAN+U single point, 4 runs (spin-polarised): from 15 s (40 atoms, 64 k-points, light settings) to 29 s (40 atoms, 256 k-points) on 16 vCPUs (AMD EPYC), summing to 81 s.", "r²SCAN+U search for the lowest filling of the orbitals, 2 runs (spin-polarised, light settings): 32 s (10 atoms, 3×3×3 k-mesh) and 35 s (40 atoms, 9 k-points) on 4 vCPUs (Intel Xeon).", "r²SCAN+U relaxation, 4 runs (spin-polarised): from 8 s (10 atoms, 7×7×7 k-mesh, 4 steps) to 57 s (40 atoms, 256 k-points, 6 steps) on 16 vCPUs (AMD EPYC), summing to 1.8 min.", "r²SCAN+U single point with band energies, 3 runs (40 atoms, 256 k-points, spin-polarised): from 39 s (bands at 15 k-points) to 59 s (bands at 69 k-points) on 16 vCPUs (AMD EPYC), summing to 2.3 min.", "Together these used 1.8 vCPU-hours."]}}